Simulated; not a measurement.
{"formula": "TbCoC2", "space_group": "Amm2", "property": "Bader charges", "method": {"name": "r²SCAN, with Bader's analysis of the density", "program": "our DFT code", "known_error": "In our tests on ten compounds of lanthanides with 4f in the core, our DFT code's charge on the lanthanide was 0.03 to 0.08 e higher than VASP's, and no other element's differed by more."}, "notes": ["A Bader charge is not an oxidation state: in a salt it's usually smaller, and in an alloy it also counts how the atoms share the space.", "Our own script averages the atoms' charges, and gives any maximum of the density on a bond between two like atoms of a non-metal or metalloid to those atoms.", "Electrons between the atoms, as in an electride, count as an atom's unless the density has a maximum there.", "The remaining notes are on the crystal's structure and ground state.", "The crystal lies 9 meV per atom above another structure of this formula, one built by analogy with a form of SmCoC₂, in space group Cc.", "A real form can lie above another if it is made at high pressure or temperature. DFT can also misrank two forms, as r²SCAN puts rutile above anatase, and hcp Co above bcc.", "Tb is calculated as trivalent, with its 4f electrons held in the core, so their moment and levels are left out. Its PAW file is pslibrary's, regenerated with an added f projector that was set by agreement with VASP.", "r²SCAN puts the magnetic metals Cr, Fe and Co too low in energy beside many of their compounds, so one that has been made can seem unstable, most of all where that element is among its competing phases."], "structure": {"cell": {"a": 3.596, "b": 4.472, "c": 5.969}, "sites": [["Tb", "2a", 0, 0, 0], ["Co", "2b", 0.5, 0, 0.3851], ["C", "4e", 0.5, 0.1538, 0.693]], "relaxed_in": "r²SCAN", "starting_structure": "a calculated one from the Materials Project"}, "values": {"mean_charges_e": {"Tb": 1.78, "Co": 0.14, "C": -0.96}, "mean_basin_volumes_Å3": {"Tb": 14.7, "Co": 12.3, "C": 10.5}}, "ground_state": {"method": "r²SCAN", "program": "our DFT code", "energy_above_hull_meV_per_atom": 9, "magnetic_order_without_4f_moments": "none"}, "run_times": {"this_property": ["Our DFT code, r²SCAN single point with Bader charges (4 atoms, 4,500 k-points): 65 s on 4 vCPUs (AMD EPYC)."]}}